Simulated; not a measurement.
{"formula": "Zr4Ni2In5", "space_group": "P2/m", "property": "Bader charges", "method": {"name": "r²SCAN, with Bader's analysis of the density", "program": "our DFT code", "known_error": "In our tests on over 100 crystals, our DFT code's and VASP's mean charges of an element differed by 0.01 e in the median, and by about 0.3 e at most, in perchlorates, where our DFT code's match a calculation with all the electrons."}, "notes": ["Sites are numbered by element in the order of the structure's list, and are given only where an element's atoms differ by 0.05 e or more.", "A Bader charge is not an oxidation state: in a salt it's usually smaller, and in an alloy it also counts how the atoms share the space.", "Our own script averages the atoms' charges, and gives any maximum of the density on a bond between two like atoms of a non-metal or metalloid to those atoms.", "Electrons between the atoms, as in an electride, count as an atom's unless the density has a maximum there."], "values": {"mean_charges_e": {"Zr": 1.34, "Ni": -1.3, "In": -0.55}, "charges_of_unlike_sites_e": {"Zr1": 1.4, "Zr2": 1.29, "In1": -0.5, "In2": -0.56, "In3": -0.57}, "mean_basin_volumes_Å3": {"Zr": 15.9, "Ni": 17.0, "In": 25.2}}, "structure": {"cell": {"a": 7.465, "b": 3.336, "c": 9.004, "beta": 94.53}, "sites": [["Zr", "2m", 0.2934, 0, 0.5619], ["Zr", "2m", 0.3146, 0, 0.1556], ["Ni", "2n", 0.4262, 0.5, 0.3709], ["In", "1b", 0, 0.5, 0], ["In", "2n", 0.041, 0.5, 0.3328], ["In", "2n", 0.3441, 0.5, 0.8581]], "relaxed_in": "r²SCAN", "starting_structure": "a calculated one, made by putting other elements into a structure from the Materials Project or the Crystallography Open Database and relaxing it with the learned potential PET-OMat"}, "ground_state": {"method": "r²SCAN", "program": "our DFT code", "energy_above_hull_meV_per_atom": 13, "magnetic_order": "none"}, "run_times": {"this_property": ["Our DFT code, r²SCAN single point with Bader charges (11 atoms, 400 k-points): 22 s on 16 vCPUs (AMD EPYC)."]}}